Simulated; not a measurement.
{"formula": "CaZn3(CO3)4", "space_group": "R32", "property": "Seebeck coefficient against doping and temperature", "of": {"carriers": "holes"}, "method": {"name": "Boltzmann equation at a constant relaxation time, on HSE06's bands with spin–orbit coupling, as our own script fitted them to its levels and r²SCAN's", "program": "The DFT code and BoltzTraP2 26.3.1", "known_error": "In our only tests with gaps over 1 eV in r²SCAN, on three oxides and TiCoSb, whose gaps reach 2.2 eV, it fell short of all 14 measured coefficients, typically by a third."}, "notes": ["BoltzTraP2 interpolated the bands from 97 k-points that symmetry leaves distinct, and misses further points near the edges by about 1 meV.", "Each mass is that of one parabolic band with as many holes and the same conductivity or Seebeck coefficient.", "The values without an axis are for grains of all orientations side by side.", "While one sign of carrier conducts, the coefficient depends on how the relaxation time changes with energy, and not on its length. The second set of values has scattering in proportion to the density of states, which in doped crystals missed measurements by more, nearly always falling short, and sometimes had the wrong sign.", "Doping only moves the Fermi level in the static crystal's bands, which is crude at 10²¹ per cm³. Phonon drag and polarons are left out, and whether the crystal can be so doped or so heated isn't calculated.", "The remaining notes are on the crystal's structure and ground state.", "The gap in r²SCAN is typically 20 to 30% too narrow, by our tests."], "caution": "Some of these results are doubtful; see the notes after them.", "values": {"net_doping_per_cm3": [1e+18, 1e+19, 1e+20, 1e+21], "seebeck_coefficient_microvolt_per_K": {"300 K": [662, 465, 274, 122], "600 K": [763, 564, 368, 180], "900 K": [804, 606, 408, 212]}, "seebeck_coefficient_with_scattering_by_density_of_states_microvolt_per_K": {"300 K": [580, 383, 194, 75], "600 K": [706, 508, 315, 152], "900 K": [769, 571, 374, 189]}, "seebeck_coefficient_by_axis_microvolt_per_K": {"a": {"300 K": [661, 464, 273, 122], "600 K": [763, 565, 368, 181], "900 K": [805, 607, 409, 214]}, "c": {"300 K": [669, 471, 280, 120], "600 K": [760, 562, 364, 174], "900 K": [798, 599, 401, 205]}}, "conductivity_over_relaxation_time_1e18_per_ohm_m_s": {"300 K": [0.0083, 0.083, 0.81, 7.0], "600 K": [0.007, 0.07, 0.69, 6.5], "900 K": [0.0063, 0.063, 0.63, 6.0]}, "conductivity_over_relaxation_time_by_axis_1e18_per_ohm_m_s": {"a": {"300 K": [0.01, 0.1, 1.0, 8.7], "600 K": [0.0088, 0.088, 0.87, 8.2], "900 K": [0.0079, 0.079, 0.79, 7.6]}, "c": {"300 K": [0.0041, 0.04, 0.4, 3.6], "600 K": [0.0034, 0.034, 0.34, 3.2], "900 K": [0.003, 0.03, 0.3, 2.9]}}, "fermi_level_below_the_valence_band_top_eV": {"300 K": [-0.13, -0.07, -0.01, 0.08], "600 K": [-0.33, -0.21, -0.09, 0.05], "900 K": [-0.54, -0.37, -0.19, 0.01]}, "conductivity_mass_in_electron_masses": {"300 K": [3.4, 3.4, 3.5, 4.0], "600 K": [4.0, 4.0, 4.1, 4.3], "900 K": [4.5, 4.5, 4.5, 4.7]}, "seebeck_mass_in_electron_masses": {"300 K": [3.7, 3.7, 3.8, 4.6], "600 K": [4.0, 4.0, 4.0, 4.0], "900 K": [3.7, 3.7, 3.7, 3.6]}, "highest_power_factor_over_relaxation_time_1e10_W_per_m_K2_s": {"300 K": 10, "600 K": 21, "900 K": 27}, "doping_at_that_power_factor_per_cm3": {"300 K": 1e+21, "600 K": 1e+21, "900 K": 1e+21}, "seebeck_coefficient_at_that_power_factor_microvolt_per_K": {"300 K": 124, "600 K": 180, "900 K": 212}, "gap_of_these_bands_eV": 6.0}, "structure": {"cell": {"a": 9.53, "c": 7.807}, "sites": [["Ca", "3a", 0, 0, 0], ["Zn", "9d", 0.5379, 0, 0], ["C", "3b", 0, 0, 0.5], ["C", "9e", 0.4581, 0, 0.5], ["O", "9e", 0.5932, 0, 0.5], ["O", "9e", 0.8651, 0, 0.5], ["O", "18f", 0.0076, 0.2054, 0.1807]], "relaxed_in": "r²SCAN", "starting_structure": "a calculated one from the Alexandria database"}, "ground_state": {"method": "r²SCAN", "program": "dft", "energy_above_hull_meV_per_atom": 16, "magnetic_order": "none"}, "notes_on_the_results": {"notes": ["The bands are r²SCAN's, corrected by a fit to HSE06's own levels at 36 k-points. Near the edges the fit misses a point that is left out of it by about 2 meV, on average.", "The bands have a gap of 6.00 eV, against a gap of 4.61 eV in r²SCAN with spin–orbit coupling.", "Within 0.3 eV of their top, the valence bands have maxima at the zone-boundary point k = (0, 1, 0.5) (one valley) and at a point near k = (0, 1, 0.29) (2 valleys, 0.29 eV lower). Here k is in the reciprocal axes of the conventional cell. Valleys with a barrier of under 15 meV between them count as one.", "The highest power factor is sought among the dopings of 10¹⁷ to 10²¹ per cm³ that give the coefficient the carriers' own sign, and leave the Fermi level within 0.5 eV of the gap. At 600 and 900 K it is still rising at one of those limits."]}, "run_times": {"this_property": ["r²SCAN+SOC single point with band energies, 4 runs (20 atoms, 54 k-points): from 10 s (bands at 6 k-points) to 1.8 min (bands at 110 k-points) on 16 vCPUs (Intel Xeon), summing to 2.6 min.", "Gaussian-process model of a hybrid's correction to the bands, 3 runs: 1 to 2 s each on 4 vCPUs (AMD EPYC), summing to 4 s.", "HSE06+SOC single point with band energies, 3 runs (20 atoms, 3×3×3 k-mesh, light settings): from 1.8 min to 5.2 min (both of those: bands at 9 k-points) on 16 vCPUs, summing to 11 min.", "BoltzTraP2, band interpolation and Boltzmann transport (20 atoms, 20 bands, 97 irreducible k-points): 8 s on 4 vCPUs (AMD EPYC).", "BoltzTraP2, band interpolation and search for valleys (20 atoms, 20 bands, 97 irreducible k-points): 3 s on 4 vCPUs (AMD EPYC).", "Together these used 3.7 vCPU-hours."]}}